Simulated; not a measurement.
{"formula": "Ba2BiTaS6", "space_group": "C2/m", "property": "Bader charges", "method": {"name": "r²SCAN+rVV10, with Bader's analysis of the density", "program": "our DFT code", "known_error": "In our tests on over 100 crystals, our DFT code's and VASP's mean charges of an element differed by 0.01 e in the median, and by about 0.3 e at most, in perchlorates, where our DFT code's match a calculation with all the electrons."}, "notes": ["A Bader charge is not an oxidation state: in a salt it's usually smaller, and in an alloy it also counts how the atoms share the space.", "Our own script averages the atoms' charges, and gives any maximum of the density on a bond between two like atoms of a non-metal or metalloid to those atoms.", "The values leave out spin–orbit coupling.", "The remaining notes are on the crystal's structure and ground state.", "Without spin–orbit coupling, the gap in r²SCAN+rVV10 of a compound of Pb, Bi or Po can be far wider than the real one, as it is in PbTe and Bi₂Te₃.", "With spin–orbit coupling a gap in r²SCAN+rVV10 is usually too narrow, so it needn't be nearer the real one than the gap without."], "values": {"mean_charges_e": {"Ba": 1.54, "Bi": 1.45, "Ta": 2.25, "S": -1.13}, "mean_basin_volumes_Å3": {"Ba": 27.3, "Bi": 20.4, "Ta": 11.9, "S": 28.7}}, "structure": {"cell": {"a": 12.243, "b": 7.054, "c": 7.321, "beta": 125.02}, "sites": [["Ba", "4i", 0.2472, 0, 0.7376], ["Bi", "2a", 0, 0, 0], ["Ta", "2d", 0, 0.5, 0.5], ["S", "4i", 0.2672, 0, 0.1805], ["S", "8j", 0.0498, 0.2592, 0.3184]], "relaxed_in": "r²SCAN+rVV10", "starting_structure": "a calculated one from the Open Quantum Materials Database"}, "ground_state": {"method": "r²SCAN+rVV10", "program": "our DFT code", "energy_above_hull_meV_per_atom": 82, "magnetic_order": "none"}, "run_times": {"this_property": ["Our DFT code, r²SCAN+rVV10 single point with Bader charges (10 atoms, 144 k-points): 29 s on 4 vCPUs (AMD EPYC)."]}}